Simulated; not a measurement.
{"material": "amorphous Y₀.₈Ta₀.₂O₁.₇ on SiGe₃", "family": "amorphous insulators on silicon, germanium and other cubic channels", "design": {"channel": "SiGe3", "host": "Y", "guest": "Ta", "share": 0.2, "nitrogen": 0}, "what": "one periodic stack of amorphous Y₀.₈Ta₀.₂O₁.₇ and SiGe₃(001), with two interfaces", "formula": "Ta9Y35Ge64O91Si24", "method": "A stack is periodic, with two abrupt interfaces on SiGe₃(001), and has no native oxide, interlayer, hydrogen or fixed charge. The insulator has just enough extra anions to take the electrons of the faces' cut bonds. The channel is an unstrained, ordered cell of eight atoms, and not a random alloy. The insulator was melted and quenched between the faces by the learned potential PET-MAD, with every mass set to 25 u, under restraints that keep the channel whole, its back bonds free of anions, the anions apart and the film unpolarised. Then r²SCAN relaxed it for up to about eight steps at one k-point, with the channel's inner planes held, and lined up the two sides by the potentials at their atoms. The insulator's edges are medians over 6 cells of the glass alone, which PET-MAD quenched and r²SCAN relaxed. They are from PBE0 with 1/ε∞ of exact exchange, in one snapshot of PET-MAD's zero-point and 300 K vibrations. The channel's edges are HSE06's at r²SCAN's lattice, with the valence edge raised as spin–orbit coupling raises r²SCAN's. The code is our DFT code, but for the channel's lattice and spin–orbit shift and the glass's ε∞, which are VASP's.", "check_against_measurements": {"summary": "This method failed its check, against internal photoemission from one group on 12 channels and photoemission from seven groups on silicon. Between channels, a change in the insulator's conduction edge over the channel's valence edge was 0.68 eV off (root mean square), where 0.5 was allowed and predicting no change gives 0.70. A change of insulator was 0.69 eV off for electrons, against 0.64, and 0.87 for holes, against 0.92. Without silica, both were about twice as far off as predicting no change. Against internal photoemission, the conduction edges of insulators other than silica lay 0.5 eV too low on silicon, on average, and 0.5 eV too high on germanium. Barriers for holes were 0.7 eV too high on average, and Al₂O₃'s and HfO₂'s on silicon 0.9 to 2.3 eV too high. Nine of the alloy channels weren't compared, SiGe among them. The channel's gap, which the barrier for electrons subtracts, is unchecked, as are the density, the permittivity and the bonds.", "properties": {}}, "caveats": ["The potential feels no long-range field, and it sets where the ions near the interface end up, and so the interface's dipole. Melting eight pairs again in r²SCAN moved their mean barriers by up to 0.7 eV, and the standard errors leave that out.", "A stack has a gap if r²SCAN gives it over 0.3 eV at its one k-point. The others are averaged in, and the mean is unsound if they are the majority.", "By our own rule, a cell is partly crystallised if its cations' strongest Bragg peak is over half a perfect crystal's. Glassy ones have 0.15 to 0.4 of it, and some lie between.", "The hybrid's gaps of these glasses can miss those of real films by about 2 eV either way. Silica's is 9.9 eV against a measured 8.9 (Afanas'ev and Stesmans, 2000)."], "this_stack": {"electron_barrier_ev": 2.022, "hole_barrier_ev": 2.998, "r2scan_gap_at_one_k_point_ev": 0.977}, "mean_of_all_stacks": {"electron_barrier_ev": 2.164, "hole_barrier_ev": 2.856, "percent_with_a_gap": 90.0}, "partly_crystallised": false, "strongest_bragg_peak_of_the_cations": 0.316, "mean_atom_of_the_channel_faces": {"bonds_to_insulator_anions": 2.125, "bonds_to_insulator_cations": 0.0, "bonds_along_the_face": 0.0, "share_with_under_four_bonds": 0.0}, "largest_force_left_ev_angstrom": 0.078, "quench_ps": 13.8, "structure_from_learned_potential": {"lattice_angstrom": [[11.229, 0.0, 0.0], [0.0, 11.229, 0.0], [0.0, 0.0, 31.786]], "sites_fractional": [["Ge", 0.9912, 0.9835, 0.4406], ["Ge", 0.2828, 0.2756, 0.4456], ["Ge", 0.9916, 0.4828, 0.4523], ["Ge", 0.2608, 0.785, 0.4426], ["Ge", 0.4973, 0.9806, 0.4406], ["Ge", 0.7591, 0.2867, 0.4597], ["Ge", 0.4991, 0.496, 0.4366], ["Ge", 0.771, 0.7775, 0.439], ["Ge", 0.3819, 0.1291, 0.3994], ["Ge", 0.37, 0.6343, 0.3987], ["Ge", 0.8633, 0.1343, 0.4043], ["Ge", 0.8861, 0.6257, 0.4013], ["Si", 0.1237, 0.3729, 0.4025], ["Si", 0.1312, 0.8868, 0.3937], ["Si", 0.6422, 0.3783, 0.3979], ["Si", 0.6344, 0.8815, 0.3933], ["Si", 0.256, 0.0081, 0.3534], ["Si", 0.2455, 0.5, 0.3566], ["Si", 0.7549, 0.0089, 0.3536], ["Si", 0.7572, 0.5046, 0.355], ["Ge", 0.9994, 0.248, 0.357], ["Ge", 0.0068, 0.7518, 0.3543], ["Ge", 0.5102, 0.2554, 0.355], ["Ge", 0.503, 0.7524, 0.3538], ["Ge", 0.1264, 0.1236, 0.3091], ["Ge", 0.3736, 0.3764, 0.3091], ["Ge", 0.1264, 0.6236, 0.3091], ["Ge", 0.3736, 0.8764, 0.3091], ["Ge", 0.6264, 0.1236, 0.3091], ["Ge", 0.8736, 0.3764, 0.3091], ["Ge", 0.6264, 0.6236, 0.3091], ["Ge", 0.8736, 0.8764, 0.3091], ["Ge", 0.0014, 0.9986, 0.264], ["Ge", 0.2486, 0.2514, 0.264], ["Ge", 0.0014, 0.4986, 0.264], ["Ge", 0.2486, 0.7514, 0.264], ["Ge", 0.5014, 0.9986, 0.264], ["Ge", 0.7486, 0.2514, 0.264], ["Ge", 0.5014, 0.4986, 0.264], ["Ge", 0.7486, 0.7514, 0.264], ["Ge", 0.3736, 0.1236, 0.2198], ["Ge", 0.3736, 0.6236, 0.2198], ["Ge", 0.8736, 0.1236, 0.2198], ["Ge", 0.8736, 0.6236, 0.2198], ["Si", 0.1264, 0.3764, 0.2198], ["Si", 0.1264, 0.8764, 0.2198], ["Si", 0.6264, 0.3764, 0.2198], ["Si", 0.6264, 0.8764, 0.2198], ["Si", 0.2486, 0.9986, 0.1766], ["Si", 0.2486, 0.4986, 0.1766], ["Si", 0.7486, 0.9986, 0.1766], ["Si", 0.7486, 0.4986, 0.1766], ["Ge", 0.0014, 0.2514, 0.1766], ["Ge", 0.0014, 0.7514, 0.1766], ["Ge", 0.5014, 0.2514, 0.1766], ["Ge", 0.5014, 0.7514, 0.1766], ["Ge", 0.1264, 0.1236, 0.1325], ["Ge", 0.3736, 0.3764, 0.1325], ["Ge", 0.1264, 0.6236, 0.1325], ["Ge", 0.3736, 0.8764, 0.1325], ["Ge", 0.6264, 0.1236, 0.1325], ["Ge", 0.8736, 0.3764, 0.1325], ["Ge", 0.6264, 0.6236, 0.1325], ["Ge", 0.8736, 0.8764, 0.1325], ["Ge", 0.9964, 0.0037, 0.0881], ["Ge", 0.2456, 0.2524, 0.0871], ["Ge", 0.9971, 0.504, 0.0844], ["Ge", 0.2452, 0.7558, 0.0875], ["Ge", 0.5012, 0.9995, 0.0832], ["Ge", 0.7481, 0.2519, 0.0878], ["Ge", 0.4989, 0.5032, 0.0894], ["Ge", 0.7504, 0.7513, 0.0854], ["Ge", 0.3597, 0.1207, 0.0396], ["Ge", 0.3697, 0.6262, 0.0465], ["Ge", 0.8482, 0.1052, 0.0445], ["Ge", 0.8714, 0.6301, 0.036], ["Si", 0.1249, 0.3789, 0.0426], ["Si", 0.1249, 0.8834, 0.0443], ["Si", 0.6269, 0.3858, 0.0465], ["Si", 0.6328, 0.874, 0.0388], ["Si", 0.2104, 0.0185, 0.996], ["Si", 0.2629, 0.4959, 0.0026], ["Si", 0.7513, 0.9415, 0.9814], ["Si", 0.7233, 0.5153, 0.9968], ["Ge", 0.9946, 0.2318, 0.0083], ["Ge", 0.9934, 0.7843, 0.9944], ["Ge", 0.4678, 0.2882, 0.0078], ["Ge", 0.5123, 0.7248, 0.0008], ["O", 0.6098, 0.7227, 0.5605], ["O", 0.0784, 0.9966, 0.4866], ["O", 0.9617, 0.9793, 0.8709], ["O", 0.7178, 0.0796, 0.9686], ["O", 0.9479, 0.4027, 0.7143], ["O", 0.7109, 0.7553, 0.6332], ["Ta", 0.8485, 0.0084, 0.7338], ["O", 0.1711, 0.3165, 0.6906], ["O", 0.7631, 0.4566, 0.9522], ["O", 0.9946, 0.0872, 0.6587], ["O", 0.1573, 0.1246, 0.8569], ["Y", 0.5693, 0.491, 0.9132], ["O", 0.5701, 0.0084, 0.4888], ["O", 0.8345, 0.1754, 0.7233], ["O", 0.0664, 0.4769, 0.5019], ["O", 0.3725, 0.9971, 0.5625], ["O", 0.6771, 0.3763, 0.7569], ["O", 0.5865, 0.4818, 0.5709], ["O", 0.8325, 0.4624, 0.5696], ["Y", 0.3433, 0.7162, 0.7031], ["O", 0.6318, 0.2768, 0.493], ["Y", 0.4866, 0.8612, 0.5326], ["O", 0.5057, 0.7542, 0.834], ["O", 0.3274, 0.7156, 0.7773], ["O", 0.4684, 0.5507, 0.6799], ["O", 0.4371, 0.7927, 0.6468], ["O", 0.652, 0.3143, 0.892], ["O", 0.9463, 0.171, 0.8158], ["O", 0.6059, 0.5975, 0.982], ["Y", 0.0659, 0.0116, 0.8059], ["Ta", 0.3651, 0.0926, 0.778], ["O", 0.4624, 0.9562, 0.7972], ["Y", 0.9508, 0.3229, 0.5398], ["O", 0.2012, 0.1782, 0.78], ["Y", 0.5589, 0.31, 0.8086], ["Ta", 0.1328, 0.2872, 0.8247], ["O", 0.7063, 0.6563, 0.7856], ["Y", 0.9685, 0.0491, 0.592], ["O", 0.2242, 0.5482, 0.699], ["O", 0.3679, 0.8917, 0.8832], ["Y", 0.7049, 0.5774, 0.5242], ["Y", 0.0029, 0.8233, 0.6738], ["O", 0.5373, 0.256, 0.9586], ["O", 0.6723, 0.9987, 0.7398], ["Y", 0.3809, 0.5516, 0.8262], ["O", 0.4115, 0.1822, 0.8329], ["Y", 0.9052, 0.2641, 0.6611], ["O", 0.0244, 0.9862, 0.7359], ["Y", 0.2734, 0.875, 0.6107], ["O", 0.0431, 0.3823, 0.7917], ["Y", 0.2085, 0.0774, 0.5307], ["O", 0.8484, 0.4234, 0.4742], ["Y", 0.6877, 0.3441, 0.6004], ["O", 0.7185, 0.9278, 0.8569], ["O", 0.3657, 0.4003, 0.985], ["O", 0.3844, 0.8764, 0.4649], ["Y", 0.6158, 0.1997, 0.7039], ["O", 0.2112, 0.5607, 0.9606], ["O", 0.576, 0.4938, 0.8401], ["O", 0.8976, 0.8616, 0.4616], ["O", 0.2495, 0.2201, 0.9259], ["O", 0.101, 0.1141, 0.9884], ["Y", 0.6096, 0.8696, 0.6755], ["O", 0.6659, 0.6533, 0.8904], ["Ta", 0.7499, 0.8259, 0.581], ["O", 0.683, 0.7322, 0.4802], ["Y", 0.3591, 0.3934, 0.7028], ["Y", 0.9368, 0.6044, 0.6034], ["O", 0.0532, 0.3255, 0.881], ["O", 0.3903, 0.5098, 0.8962], ["O", 0.3495, 0.4832, 0.5652], ["Y", 0.4661, 0.3663, 0.527], ["O", 0.2723, 0.0629, 0.6372], ["O", 0.8463, 0.2011, 0.499], ["Y", 0.8787, 0.822, 0.8994], ["O", 0.2465, 0.9535, 0.8092], ["O", 0.8112, 0.1547, 0.8962], ["O", 0.2355, 0.9622, 0.9499], ["O", 0.0198, 0.4234, 0.6309], ["Y", 0.2371, 0.4048, 0.9121], ["O", 0.1943, 0.8209, 0.6723], ["Y", 0.2231, 0.5961, 0.5343], ["O", 0.4464, 0.7618, 0.9514], ["Y", 0.2565, 0.7637, 0.9248], ["O", 0.2939, 0.2305, 0.4988], ["O", 0.4425, 0.4643, 0.766], ["O", 0.0848, 0.6705, 0.5702], ["Y", 0.6261, 0.8504, 0.7838], ["O", 0.3534, 0.7351, 0.5634], ["O", 0.1774, 0.739, 0.4868], ["Ta", 0.8111, 0.0674, 0.8415], ["O", 0.5416, 0.057, 0.9027], ["Ta", 0.3461, 0.8218, 0.8229], ["O", 0.4696, 0.2087, 0.7538], ["O", 0.8962, 0.9125, 0.9796], ["Ta", 0.0752, 0.4719, 0.6844], ["O", 0.119, 0.9344, 0.5693], ["O", 0.9186, 0.8375, 0.6126], ["O", 0.075, 0.1868, 0.5593], ["Y", 0.0634, 0.1397, 0.916], ["O", 0.8184, 0.4425, 0.8384], ["O", 0.874, 0.684, 0.8539], ["Y", 0.8622, 0.3255, 0.7738], ["O", 0.549, 0.7565, 0.7296], ["O", 0.586, 0.055, 0.6599], ["O", 0.9584, 0.2741, 0.9558], ["Ta", 0.7396, 0.5927, 0.8388], ["Y", 0.6924, 0.1043, 0.5326], ["O", 0.7251, 0.324, 0.6652], ["O", 0.5581, 0.2212, 0.5705], ["Y", 0.5607, 0.8385, 0.8961], ["Y", 0.8596, 0.3559, 0.9009], ["O", 0.2547, 0.3932, 0.8397], ["O", 0.3819, 0.3983, 0.4568], ["O", 0.8554, 0.9585, 0.7921], ["O", 0.4644, 0.2727, 0.665], ["O", 0.8258, 0.8825, 0.6971], ["Y", 0.0098, 0.8225, 0.5281], ["O", 0.844, 0.7077, 0.5491], ["O", 0.6271, 0.9491, 0.5754], ["O", 0.8423, 0.9558, 0.5485], ["O", 0.707, 0.1722, 0.8154], ["O", 0.2602, 0.7055, 0.858], ["Y", 0.4728, 0.6175, 0.6018], ["Y", 0.1726, 0.1082, 0.6909], ["Y", 0.452, 0.1206, 0.6182], ["O", 0.0449, 0.766, 0.9409], ["O", 0.9978, 0.6269, 0.6721], ["O", 0.7115, 0.8577, 0.9417], ["O", 0.8399, 0.2134, 0.5917], ["Y", 0.594, 0.5522, 0.7348], ["Ta", 0.6427, 0.1681, 0.924], ["O", 0.3193, 0.0283, 0.7273], ["Y", 0.3409, 0.0893, 0.8866], ["O", 0.5425, 0.5243, 0.4887]]}, "structure_after_r2scan": {"lattice_angstrom": [[11.229, 0.0, 0.0], [0.0, 11.229, 0.0], [0.0, 0.0, 31.786]], "sites_fractional": [["Ge", 0.9871, 0.9761, 0.4388], ["Ge", 0.2786, 0.2668, 0.443], ["Ge", 0.9884, 0.4721, 0.4492], ["Ge", 0.2573, 0.7807, 0.4401], ["Ge", 0.4945, 0.9741, 0.4392], ["Ge", 0.7553, 0.2745, 0.4566], ["Ge", 0.4921, 0.4903, 0.4353], ["Ge", 0.768, 0.7692, 0.4366], ["Ge", 0.3813, 0.1237, 0.3981], ["Ge", 0.3674, 0.6305, 0.3982], ["Ge", 0.8598, 0.1282, 0.404], ["Ge", 0.8845, 0.6199, 0.4], ["Si", 0.1216, 0.3661, 0.4007], ["Si", 0.1287, 0.8848, 0.3926], ["Si", 0.6383, 0.3761, 0.3979], ["Si", 0.6321, 0.8768, 0.3927], ["Si", 0.2542, 0.0053, 0.3523], ["Si", 0.244, 0.4972, 0.3556], ["Si", 0.7519, 0.0056, 0.353], ["Si", 0.754, 0.5008, 0.3542], ["Ge", 0.996, 0.2435, 0.3559], ["Ge", 0.0049, 0.7492, 0.3534], ["Ge", 0.5087, 0.2538, 0.3542], ["Ge", 0.5004, 0.7495, 0.3531], ["Ge", 0.1264, 0.1236, 0.3091], ["Ge", 0.3736, 0.3764, 0.3091], ["Ge", 0.1264, 0.6236, 0.3091], ["Ge", 0.3736, 0.8764, 0.3091], ["Ge", 0.6264, 0.1236, 0.3091], ["Ge", 0.8736, 0.3764, 0.3091], ["Ge", 0.6264, 0.6236, 0.3091], ["Ge", 0.8736, 0.8764, 0.3091], ["Ge", 0.0014, 0.9986, 0.264], ["Ge", 0.2486, 0.2514, 0.264], ["Ge", 0.0014, 0.4986, 0.264], ["Ge", 0.2486, 0.7514, 0.264], ["Ge", 0.5014, 0.9986, 0.264], ["Ge", 0.7486, 0.2514, 0.264], ["Ge", 0.5014, 0.4986, 0.264], ["Ge", 0.7486, 0.7514, 0.264], ["Ge", 0.3736, 0.1236, 0.2198], ["Ge", 0.3736, 0.6236, 0.2198], ["Ge", 0.8736, 0.1236, 0.2198], ["Ge", 0.8736, 0.6236, 0.2198], ["Si", 0.1264, 0.3764, 0.2198], ["Si", 0.1264, 0.8764, 0.2198], ["Si", 0.6264, 0.3764, 0.2198], ["Si", 0.6264, 0.8764, 0.2198], ["Si", 0.2486, 0.9986, 0.1766], ["Si", 0.2486, 0.4986, 0.1766], ["Si", 0.7486, 0.9986, 0.1766], ["Si", 0.7486, 0.4986, 0.1766], ["Ge", 0.0014, 0.2514, 0.1766], ["Ge", 0.0014, 0.7514, 0.1766], ["Ge", 0.5014, 0.2514, 0.1766], ["Ge", 0.5014, 0.7514, 0.1766], ["Ge", 0.1264, 0.1236, 0.1325], ["Ge", 0.3736, 0.3764, 0.1325], ["Ge", 0.1264, 0.6236, 0.1325], ["Ge", 0.3736, 0.8764, 0.1325], ["Ge", 0.6264, 0.1236, 0.1325], ["Ge", 0.8736, 0.3764, 0.1325], ["Ge", 0.6264, 0.6236, 0.1325], ["Ge", 0.8736, 0.8764, 0.1325], ["Ge", 0.9959, 0.0044, 0.088], ["Ge", 0.246, 0.251, 0.0867], ["Ge", 0.9965, 0.5032, 0.0846], ["Ge", 0.2452, 0.755, 0.0877], ["Ge", 0.5, 0.9989, 0.0831], ["Ge", 0.7485, 0.2505, 0.0877], ["Ge", 0.4987, 0.503, 0.0893], ["Ge", 0.75, 0.7499, 0.085], ["Ge", 0.3592, 0.1189, 0.0379], ["Ge", 0.3661, 0.6232, 0.0459], ["Ge", 0.8468, 0.1025, 0.0433], ["Ge", 0.8688, 0.6263, 0.0346], ["Si", 0.122, 0.3764, 0.0425], ["Si", 0.1233, 0.8817, 0.0443], ["Si", 0.6247, 0.3825, 0.0461], ["Si", 0.6287, 0.8708, 0.0385], ["Si", 0.2062, 0.0164, 0.9954], ["Si", 0.2586, 0.4926, 0.0024], ["Si", 0.7456, 0.9431, 0.982], ["Si", 0.7171, 0.5116, 0.996], ["Ge", 0.9926, 0.2297, 0.0079], ["Ge", 0.9896, 0.7851, 0.9944], ["Ge", 0.4655, 0.2878, 0.007], ["Ge", 0.5082, 0.7207, 0.9999], ["O", 0.6064, 0.7107, 0.558], ["O", 0.0738, 0.9871, 0.485], ["O", 0.951, 0.9751, 0.8703], ["O", 0.7089, 0.0804, 0.9679], ["O", 0.9404, 0.3892, 0.7123], ["O", 0.7043, 0.7468, 0.6315], ["Ta", 0.846, 0.9997, 0.7319], ["O", 0.1635, 0.3018, 0.6886], ["O", 0.7553, 0.4506, 0.9514], ["O", 0.9818, 0.0747, 0.6577], ["O", 0.1503, 0.1154, 0.8568], ["Y", 0.5634, 0.4835, 0.9121], ["O", 0.5665, 0.9997, 0.4877], ["O", 0.8268, 0.1668, 0.7217], ["O", 0.0632, 0.4676, 0.4986], ["O", 0.3673, 0.9844, 0.5617], ["O", 0.6699, 0.3717, 0.7562], ["O", 0.5815, 0.4705, 0.5687], ["O", 0.828, 0.4483, 0.5663], ["Y", 0.3367, 0.7016, 0.702], ["O", 0.6315, 0.2694, 0.4924], ["Y", 0.483, 0.8525, 0.5311], ["O", 0.5025, 0.7513, 0.8329], ["O", 0.3225, 0.7052, 0.7769], ["O", 0.4592, 0.5373, 0.6827], ["O", 0.4298, 0.7757, 0.6446], ["O", 0.6437, 0.3086, 0.8884], ["O", 0.9435, 0.1653, 0.8149], ["O", 0.6016, 0.5945, 0.9806], ["Y", 0.0595, 0.0035, 0.8057], ["Ta", 0.3575, 0.086, 0.7779], ["O", 0.4554, 0.9486, 0.795], ["Y", 0.9453, 0.308, 0.5367], ["O", 0.1948, 0.172, 0.7801], ["Y", 0.5523, 0.3039, 0.8089], ["Ta", 0.1218, 0.2794, 0.824], ["O", 0.7013, 0.6537, 0.785], ["Y", 0.9647, 0.0359, 0.5904], ["O", 0.2147, 0.5338, 0.6983], ["O", 0.3618, 0.8868, 0.8817], ["Y", 0.7001, 0.5651, 0.5217], ["Y", 0.9954, 0.8042, 0.6723], ["O", 0.5333, 0.265, 0.9562], ["O", 0.6673, 0.9905, 0.7365], ["Y", 0.3709, 0.5433, 0.8265], ["O", 0.4044, 0.1731, 0.8325], ["Y", 0.8954, 0.2512, 0.6596], ["O", 0.0214, 0.981, 0.7356], ["Y", 0.2666, 0.8605, 0.6086], ["O", 0.0337, 0.3752, 0.7906], ["Y", 0.2043, 0.0655, 0.5293], ["O", 0.8477, 0.4093, 0.4704], ["Y", 0.682, 0.3312, 0.5974], ["O", 0.7077, 0.9275, 0.8546], ["O", 0.3605, 0.3967, 0.9848], ["O", 0.3803, 0.8713, 0.4631], ["Y", 0.6063, 0.1832, 0.703], ["O", 0.2074, 0.5565, 0.9599], ["O", 0.5697, 0.4923, 0.8389], ["O", 0.8958, 0.8518, 0.459], ["O", 0.2405, 0.2157, 0.9256], ["O", 0.0948, 0.1088, 0.9874], ["Y", 0.6011, 0.8573, 0.6739], ["O", 0.6598, 0.6503, 0.8904], ["Ta", 0.7468, 0.8125, 0.579], ["O", 0.681, 0.7196, 0.4774], ["Y", 0.3516, 0.3795, 0.7048], ["Y", 0.9362, 0.5887, 0.5997], ["O", 0.0436, 0.3169, 0.8801], ["O", 0.384, 0.4972, 0.8953], ["O", 0.3445, 0.4727, 0.5624], ["Y", 0.4613, 0.3542, 0.5248], ["O", 0.2597, 0.0477, 0.635], ["O", 0.8428, 0.187, 0.4964], ["Y", 0.8703, 0.8187, 0.9009], ["O", 0.2399, 0.9442, 0.8069], ["O", 0.8028, 0.151, 0.895], ["O", 0.2331, 0.9597, 0.9492], ["O", 0.014, 0.4063, 0.6284], ["Y", 0.2271, 0.3988, 0.9118], ["O", 0.1869, 0.8055, 0.6704], ["Y", 0.2204, 0.5854, 0.5301], ["O", 0.4415, 0.7563, 0.9501], ["Y", 0.251, 0.7589, 0.9245], ["O", 0.2868, 0.2181, 0.4958], ["O", 0.4326, 0.4519, 0.7677], ["O", 0.0826, 0.6578, 0.5666], ["Y", 0.6211, 0.8462, 0.7824], ["O", 0.3496, 0.7239, 0.5602], ["O", 0.1737, 0.7309, 0.4838], ["Ta", 0.8051, 0.0627, 0.8406], ["O", 0.5321, 0.0551, 0.9034], ["Ta", 0.3422, 0.8148, 0.8218], ["O", 0.4646, 0.2012, 0.754], ["O", 0.8905, 0.9097, 0.9779], ["Ta", 0.0687, 0.4548, 0.6823], ["O", 0.1136, 0.9213, 0.5669], ["O", 0.9145, 0.8214, 0.6109], ["O", 0.0698, 0.174, 0.5578], ["Y", 0.0539, 0.1337, 0.9157], ["O", 0.8127, 0.4427, 0.839], ["O", 0.8655, 0.6869, 0.8529], ["Y", 0.8526, 0.3153, 0.7729], ["O", 0.5412, 0.7491, 0.7286], ["O", 0.5734, 0.0416, 0.6576], ["O", 0.9553, 0.2718, 0.9552], ["Ta", 0.7332, 0.5917, 0.8386], ["Y", 0.6908, 0.0949, 0.5319], ["O", 0.7142, 0.3042, 0.662], ["O", 0.5485, 0.2104, 0.5691], ["Y", 0.5545, 0.8358, 0.8956], ["Y", 0.853, 0.3512, 0.9004], ["O", 0.243, 0.3866, 0.8392], ["O", 0.3767, 0.3892, 0.4548], ["O", 0.8492, 0.9555, 0.7905], ["O", 0.451, 0.2574, 0.6658], ["O", 0.8234, 0.8688, 0.6972], ["Y", 0.0051, 0.8114, 0.525], ["O", 0.8402, 0.6942, 0.5468], ["O", 0.6258, 0.9364, 0.5727], ["O", 0.8414, 0.9416, 0.5469], ["O", 0.7064, 0.1713, 0.813], ["O", 0.2571, 0.6986, 0.858], ["Y", 0.4661, 0.6058, 0.5984], ["Y", 0.1642, 0.0948, 0.6896], ["Y", 0.4393, 0.1127, 0.6176], ["O", 0.0402, 0.764, 0.9409], ["O", 0.9909, 0.6105, 0.6684], ["O", 0.704, 0.8614, 0.9412], ["O", 0.8307, 0.1971, 0.5876], ["Y", 0.5832, 0.5446, 0.7374], ["Ta", 0.6344, 0.1667, 0.9232], ["O", 0.3148, 0.0267, 0.7259], ["Y", 0.3321, 0.0837, 0.8874], ["O", 0.5336, 0.5168, 0.4877]]}, "definitions": "The barrier for holes is the channel's valence edge less the insulator's, and that for electrons is the insulator's conduction edge less the channel's. By our own rule, the glass's valence edge passes over one filled level for every 20 anions, which in oxides usually puts it 0.2 to 0.7 eV under the highest, and with nitrogen can put it further. Its conduction edge passes over up to as many empty levels that are spread over fewer than ten atoms.", "run_times": ["r²SCAN and HSE06 on the channel's crystal in our DFT code (8 atoms): 227 s on 16 vCPUs (AMD EPYC).", "melt, quench and vibrations of the glass with PET-MAD, 6 runs (97 atoms): 1,615 to 3,636 s each on 4 vCPUs (AMD EPYC).", "r²SCAN relaxation of the glass in our DFT code, 6 runs (97 atoms): 122 to 611 s each on 16 vCPUs (AMD EPYC, Intel Xeon).", "levels of the glass in our DFT code, once with HSE06 and twice with dielectric-dependent PBE0, 6 runs (97 atoms): 213 to 469 s each on 16 vCPUs (AMD EPYC, Intel Xeon).", "melt and quench of the insulator on the channel with PET-MAD, 10 runs (223 atoms): 535 to 1,712 s each on 16 vCPUs (AMD EPYC, Intel Xeon).", "r²SCAN relaxation of the stack in our DFT code, 10 runs (223 atoms): 202 to 506 s each on 16 vCPUs (AMD EPYC, Intel Xeon)."]}